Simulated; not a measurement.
{"formula": "TiV(PO4)2", "space_group": "P1", "property": "refractive index and optical absorption", "method": {"name": "r²SCAN+U by independent particles, moved to HSE06's gap, without excitons, local fields, phonons or spin–orbit coupling", "program": "dft", "known_error": "We have no test on magnets, and in our tests on 54 other crystals with direct gaps over 1.2 eV, it missed the refractive index measured below the gap by 3% on average."}, "notes": ["HSE06 can hold up moments and open a false gap in a compound that is really a metal, as many with one d electron or a mixed valence are.", "The onsets share the error of HSE06's gap. In our tests on seven magnetic oxides of Ti or V, HSE06's gap was 0.9 to 2.2 eV wider than the measured one.", "Coordinates of k are in the reciprocal axes of the conventional cell.", "The remaining notes are on the crystal's structure and ground state.", "In our tests on oxides, the gap in r²SCAN with a U missed measured ones by 0.5 eV on average, and was about as often too wide as too narrow.", "r²SCAN+U can choose the wrong magnetic order, or give one to a crystal that really has none.", "With a U, an order of the d orbitals can distort a crystal far more than it really does."], "caution": "Some of these results are doubtful; see the notes after them.", "values": {"refractive_index_at_long_wavelengths": 1.88, "electronic_permittivity": 3.55, "refractive_index_at_589_nm": 1.91, "refractive_index_at_589_nm_by_polarisation": {"at 34° from c": 1.83, "at 54° from a": 1.95, "at 55° from b": 1.96}, "birefringence_at_long_wavelengths": 0.182, "birefringence_at_589_nm": 0.131, "abbe_number": null, "onset_of_direct_absorption_at_1_per_μm_eV": 1.67, "onset_above_band_gap_eV": 0.02, "onset_of_direct_absorption_at_10_per_μm_eV": 1.71, "direct_absorption_at_589_nm_per_μm": 1.2, "efficiency_of_an_ideal_solar_cell_0.5_μm_thick_by_direct_absorption_percent": 24.2}, "structure": {"cell": {"a": 8.48, "b": 8.491, "c": 8.504, "alpha": 60.74, "beta": 60.89, "gamma": 60.86}, "sites": [["Ti", "1a", 0, 0, 0], ["Ti", "1a", 0.2125, 0.2138, 0.2124], ["Ti", "1a", 0.7085, 0.7093, 0.7087], ["V", "1a", 0.3535, 0.3537, 0.3524], ["V", "1a", 0.4955, 0.4934, 0.4932], ["V", "1a", 0.8545, 0.8544, 0.8542], ["P", "1a", 0.1049, 0.8109, 0.4009], ["P", "1a", 0.3084, 0.6076, 0.8925], ["P", "1a", 0.4011, 0.1051, 0.8105], ["P", "1a", 0.6066, 0.8928, 0.3087], ["P", "1a", 0.8102, 0.401, 0.1034], ["P", "1a", 0.8927, 0.3095, 0.6066], ["O", "1a", 0.0343, 0.8645, 0.2394], ["O", "1a", 0.0871, 0.303, 0.4482], ["O", "1a", 0.1121, 0.7696, 0.9168], ["O", "1a", 0.1683, 0.9654, 0.3676], ["O", "1a", 0.2397, 0.0351, 0.8624], ["O", "1a", 0.2632, 0.616, 0.4068], ["O", "1a", 0.3018, 0.4489, 0.0876], ["O", "1a", 0.3422, 0.5482, 0.7364], ["O", "1a", 0.3682, 0.1678, 0.9648], ["O", "1a", 0.4081, 0.2636, 0.6151], ["O", "1a", 0.4481, 0.0874, 0.3021], ["O", "1a", 0.4682, 0.6795, 0.8425], ["O", "1a", 0.5463, 0.7358, 0.3423], ["O", "1a", 0.5967, 0.9427, 0.7886], ["O", "1a", 0.6155, 0.4066, 0.2601], ["O", "1a", 0.6788, 0.8417, 0.468], ["O", "1a", 0.7369, 0.3446, 0.5434], ["O", "1a", 0.7686, 0.9157, 0.1131], ["O", "1a", 0.7901, 0.5967, 0.9405], ["O", "1a", 0.8416, 0.4689, 0.6782], ["O", "1a", 0.8644, 0.2401, 0.0321], ["O", "1a", 0.9142, 0.1137, 0.7687], ["O", "1a", 0.9422, 0.7898, 0.5958], ["O", "1a", 0.9648, 0.368, 0.1669]], "relaxed_in": "r²SCAN+U (U = 1.4 eV on Ti and 1 eV on V)", "starting_structure": "a calculated one from the Materials Project"}, "ground_state": {"method": "r²SCAN+U", "program": "dft", "energy_above_hull_meV_per_atom": 10, "magnetic_order": "ferrimagnetic", "kind_of_order_is_decided_in_this_method": false}, "notes_on_the_results": {"notes": ["Every transition is moved up by 0.88 eV, which makes the least direct gap 1.67 eV, as in HSE06. That is also its band gap, to within 0.02 eV.", "The transition across r²SCAN+U's least direct gap, at the zone-boundary point k = (0.5, 0, 0.5), is weak: its Kane energy 2|p|²/m is 0.02 eV, as a mean over polarisations. No transition at that point up to 3.0 eV higher has a mean Kane energy of 1 eV. But absorption is strong just above that gap, so the transition across the least direct gap doesn't describe the edge.", "The polarisations' onsets lie close together: their spread, from where one reaches 1 per μm to where all do, is 0.01 eV.", "Up to 9 eV, the mean ε₂, smoothed by 0.1 eV, has 5 peaks, of which the lowest in energy and the most prominent are 1.5 at 1.7 eV, 1.2 at 2.6 eV, 2.6 at 5.1 eV and 2.3 at 6.9 eV.", "Light of 589 nm lies above the direct gap, so the index there is the real part of a complex one, which we haven't tested and which can change fast with the wavelength. The mean index rises by 0.3868 from 656 to 486 nm, for an Abbe number of 2.4, which doesn't count, since the crystal absorbs at or near those wavelengths.", "Sunlight (AM1.5G) offers 23.8 mA/cm² above the band gap of 1.66 eV, of which a film 500 nm thick on a mirror, with no reflection at its front, absorbs 19.4. With only the radiative loss of a perfect absorber with that gap, a film's efficiency would be 24.2%. That is as uncertain as the absorption near the edge.", "The shift exceeds the gap that it corrects, so the strength of the absorption near the edge is uncertain. Where that absorption is strong, the index is uncertain too, even at long wavelengths. In a magnet one shift for all transitions is crude, and those within an ion's own shell, which colour many such crystals, are missing.", "The remaining notes are on the crystal's structure and ground state.", "The crystal's structure is within 0.1 Å of space group R3.", "The crystal's relaxation began in space group R3 with 36 atoms in the primitive cell, and didn't keep that symmetry.", "The magnetic order is undecided, since the lowest states are too close to rank with confidence."]}, "run_times": {"this_property": ["HSE06 single point with band energies (36 atoms, 3×3×3 k-mesh, bands at 10 k-points, spin-polarised): 4.5 min on 32 vCPUs (AMD EPYC).", "r²SCAN+U single point with independent-particle optics (36 atoms, 108 k-points, 255 bands, k·p interpolation between the k-points, spin-polarised): 5.7 min on 16 vCPUs (AMD EPYC).", "r²SCAN+U single point with independent-particle optics (36 atoms, 108 k-points, 1 k-point for the optics, 75 empty bands, spin-polarised): 6.0 min on 16 vCPUs (AMD EPYC).", "Together these used 5.5 vCPU-hours."]}}